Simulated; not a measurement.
{"formula": "Ag", "space_group": "P6_3/mmc", "property": "Raman spectrum", "method": {"name": "harmonic modes at Γ, from force constants by perturbation theory in r²SCAN", "program": "The DFT code, with our own scripts for the modes and their symmetries", "known_error": "In our tests on 8 metals, half of 23 measured Raman lines were met within 2.1%, but three were 13 to 15% off."}, "notes": ["The lines' areas aren't calculated.", "The k-points can move a metal's low modes far: in our tests a denser mesh raised one by half in one metal, and made a large imaginary one real in another."], "caution": "Some of these results are doubtful; see the notes after them.", "structure": {"cell": {"a": 2.898, "c": 4.764}, "sites": [["Ag", "2c", "1/3", "2/3", 0.25]], "relaxed_in": "r²SCAN", "starting_structure": "a measured one from the Crystallography Open Database"}, "values": {"lines_allowed_by_symmetry": 1, "strongest_line_cm-1": 66, "strongest_line_percent_of_area": null, "strongest_line_efficiency_1e-9_per_cm_per_sr": null, "total_efficiency_1e-9_per_cm_per_sr": null, "lines": [{"frequency_cm-1": 66, "symmetry": "E2g"}], "optical_modes_by_where_symmetry_allows_them": {"Raman": "E2g", "neither Raman nor infrared": "B1g"}}, "ground_state": {"method": "r²SCAN", "program": "dft", "energy_above_hull_meV_per_atom": 4, "magnetic_order": "none"}, "notes_on_the_results": {"notes": ["In r²SCAN the crystal has no gap, so any laser would be in resonance.", "A separate calculation of its harmonic spectrum, by frozen waves, found no imaginary mode at its own wavevectors.", "The remaining notes are on the crystal's structure and ground state.", "r²SCAN puts another form of this element lower, and its energy above the hull is measured from that."]}, "run_times": {"this_property": ["r²SCAN DFPT Γ-point phonons with their ground state (2 atoms, 7,406 k-points): 64 s on 16 vCPUs (AMD EPYC)."]}}